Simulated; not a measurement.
{"fragment": "H2", "formula": "H2", "covered_by": "F*, 8 in the cell, or 7.8 a nm²", "face": "Ir(111)", "about": "Part of a network of reactions for the thermal atomic layer deposition of Ir on itself. The slab was cut from the crystal at rev-vdW-DF2's lattice (a = 3.859 Å), and is 11.1 Å thick, with its lowest 67% of atoms held. In rev-vdW-DF2's tests of this slab with Cl, CO and an adatom, a finer k-mesh than the energies' moved an energy of adsorption by up to 0.02 eV (1.0%), a wider cell (where the site was the same) by 0.05 eV (2.3%), and more held layers by 0.06 eV (2.9%), where the percentages are of those energies' mean size.", "method": "Plane-wave PAW DFT in our DFT code. rev-vdW-DF2 made the structures and vibrations, from starts that learned potentials proposed, and r²SCAN+rVV10, optB88-vdW and RPBE are single points on those structures. optB88-vdW is close kin to rev-vdW-DF2, so their agreement shows little. RPBE has no dispersion, so it binds large fragments too weakly, to the slab and to each other. A star marks what is adsorbed. Energies are electronic, with no zero-point energy unless they say so. PET-MAD ran with D3 dispersion. The slab is Ir96, with its lowest 64 atoms held, in a cell of 1.03 nm² by 27.5 Å, with a dipole correction. Its k-mesh is 2×2 shifted for structures and 3×3 shifted for energies, which are extrapolated from a Gaussian smearing of 0.2 eV. Each energy had a search for lower electronic states. rev-vdW-DF2's also tested for a magnet, and the other methods have spin only where it found one. In a bond or a structure the slab's atoms are marked (s) and the layer's (l), and z is from the slab's highest atom under the layer alone. Atoms count as bonded within 1.22 times the sum of their covalent radii plus 0.1 Å, and hollows of different stacking aren't told apart. Wavenumbers are with the slab held still, so by the reduced mass the stretch of a bond to one of its atoms is too low, by up to about half where that atom is much the lighter. The layer is held still too, so the stretch of a heavy atom's bond to one of its light atoms can be several times too low. The layer's copies are spectators, and whatever the equation names is added to them. Every structure has that same count, which stay whole on the slab but are arranged anew, and its energy is taken against the layer alone, as its own search arranged it, which needn't be the lowest way. What is added can squeeze the spectators into the rest of a small cell, which can cost more than on a wide face at this coverage. Only a metal atom that is added, bare or in a complex, may bond to spectators, and not if one of its ligands is their like. Any other bond to one counts as another species, and so as another step. Whether such a layer would form, or last at a process's temperature, isn't tested here.", "the_layer_alone_in_rev-vdW-DF2": {"copies_by_their_bonds": {"F to 1 Ir": 8}}, "known_errors": ["Against 9 binding energies of H, O and small molecules on Ru, Rh and Ir, derived from measurements, the mean absolute error was 0.33 eV (29% of the mean size) in rev-vdW-DF2, 0.49 (43%) in r²SCAN+rVV10, 0.33 (29%) in optB88-vdW and 0.29 (25%) in RPBE. In rev-vdW-DF2, all of them were too strong. RPBE's error is mostly that of NH₃ and two alkanes, which it binds too weakly or not at all. In rev-vdW-DF2, 7 differences between them of over 0.2 eV (0.61 on average) were 25% off, and 100% had the right sign. So rev-vdW-DF2 missed our pass mark (0.2 eV and 25%, with differences under 50% off and 85% right in sign). Trends between faces are barely tested. No measured case had a halogen, a precursor or a large ligand, or was on Mo or a compound.", "That check is of clean faces. Among spectators only two values were checked, water's binding among O on Ru and CO's barrier to burning among O on Rh (with 0.44 of a layer, against the measured 0.5), and the mean absolute error was 0.18 eV (20% of the mean size) in rev-vdW-DF2, 0.33 (37%) in r²SCAN+rVV10, 0.18 (21%) in optB88-vdW and 0.27 (30%) in RPBE. These are too few for a pass.", "A lower arrangement may exist. A fragment that is no step's reactant has seldom had such a start.", "Of 161 random states and tops on covered faces, a search twice as long from another seed found one lower by over 0.1 eV for 29 (18%), by 1.12 eV at most, and only a higher one for 25. It found one for 1 of the 2 that had none.", "In 14 random cases with no spin in the narrower cells, VASP's r²SCAN+rVV10 gave the saddles' heights over their two ends within 0.008 eV of this program's on average (1.0% of their mean size), and 0.04 eV at worst."], "search": "The learned potential PET-MAD relaxed 56 starts, and then 64 changes to the lowest. The starts brought the free molecule down onto the layer or into a hole in it, or took its poses from the clean face, so a lower form may lie behind a barrier. Some were set aside, as it left the surface (5 starts); it broke up (3 starts). Another learned potential relaxed the lowest again. DFT relaxed 4 of the proposed structures.", "reaction": "H2(g) → H2*", "its_energy_eV": {"covered": {"rev-vdW-DF2": -0.72, "r²SCAN+rVV10": -0.96, "optB88-vdW": -0.65, "RPBE": -0.46, "range": "0.50 eV, 72% of their mean size (0.31 eV without RPBE)", "signs": "agree"}, "clean": {"rev-vdW-DF2": -0.05, "r²SCAN+rVV10": -0.06, "optB88-vdW": -0.06, "RPBE": 0.02}}, "rise_from_the_clean_face_eV": {"rev-vdW-DF2": -0.67, "r²SCAN+rVV10": -0.9, "optB88-vdW": -0.59, "RPBE": -0.49, "range": "0.41 eV, 62% of their mean size (0.31 eV without RPBE)", "signs": "agree"}, "entrance": "PET-MAD pressed the molecule through the layer onto the slab and lifted it off in several ways, and DFT relaxed only the highest point of the lowest one or two, with the height of its centre held and springs that keep its bonds from stretching far, which can raise it. A point whose layer then moved by over 0.8 Å is passed over, so the easiest way in may be lower. It lay 3.5 Å from the slab, and at -0.09 eV against the free molecule in rev-vdW-DF2. So no clear barrier over the gas was seen, but the potential may hide one further in.", "in_rev-vdW-DF2": {"bonded": "H to 1 Ir (×2)", "bonded_on_the_clean_face": "no bond to the slab", "bonds_to_the_slab_Å": {"H1–Ir(s)": [1.72], "H2–Ir(s)": [1.72]}, "own_bonds_Å": {"H1–H2": 0.92}, "bader_charge_e": 0.18, "bader_charges_e": {"H1": 0.08, "H2": 0.1}, "work_function_eV": {"the_layer_alone": 7.64, "with_it": 7.5}, "wavenumbers_cm-1": "145 437 458 932 1795 2457", "to_the_nearest_spectators_Å": ["H1–F(l) 2.36", "H2–F(l) 2.42", "H2–F(l) 2.43"], "structure_Å": "H1 0.00 0.00 1.71; H2 0.80 -0.45 1.71; Ir(s) 0.39 -0.24 0.05; F(l) -1.06 2.10 1.94; F(l) 1.83 -2.64 1.91; F(l) 3.21 -0.28 1.91"}, "notes": ["H2* is bound differently on the clean face (no bond to the slab), so the two faces' values are of unlike states."], "doubts": ["Some of these results are doubtful; see the notes after them."], "notes_on_the_results": {"doubts": ["In rev-vdW-DF2 1 of 4 starts of H2* didn't stay as they were. The lowest of those became 2 H*, 0.07 eV above the given state, which may be short-lived."]}, "run_times": ["a search for a fragment's layers with the learned potential PET-MAD (118 atoms): 2,085 s on 16 vCPUs (AMD EPYC).", "anneals by molecular dynamics, and relaxations with a learned potential, and not DFT (104 atoms): 139 s on one shared H100.", "relaxations with a learned potential, and not DFT, 2 runs (104 to 106 atoms): 1 s each on one shared H100.", "rev-vdW-DF2 relaxation of a slab in our DFT code, 8 runs (104 to 106 atoms): 63 to 295 s each on 16 vCPUs (AMD EPYC, Intel Xeon).", "rev-vdW-DF2 single point on a slab in our DFT code, with a search for lower electronic states, 4 runs (104 to 106 atoms): 214 to 729 s each on 16 vCPUs (AMD EPYC, Intel Xeon).", "a search for a fragment's poses with the learned potential PET-MAD (98 atoms): 132 s on 16 vCPUs (AMD EPYC).", "a search for a fragment's poses among spectators with the learned potential PET-MAD (106 atoms): 743 s on 16 vCPUs (Intel Xeon).", "r²SCAN+rVV10 single point on a slab in our DFT code, with a search for lower electronic states, 3 runs (104 to 106 atoms): 203 to 807 s each on 16 vCPUs (AMD EPYC, Intel Xeon).", "optB88-vdW single point on a slab in our DFT code, with a search for lower electronic states, 3 runs (104 to 106 atoms): 80 to 109 s each on 16 vCPUs (AMD EPYC, Intel Xeon).", "RPBE single point on a slab in our DFT code, with a search for lower electronic states, 3 runs (104 to 106 atoms): 51 to 71 s each on 16 vCPUs (AMD EPYC, Intel Xeon).", "rev-vdW-DF2 force constants of an adsorbate by finite differences in our DFT code (106 atoms): 637 s on 16 vCPUs (Intel Xeon).", "rev-vdW-DF2 relaxation with a molecule's height held in our DFT code, with the learned potential PET-MAD choosing the steps, 2 runs (106 atoms): 104 to 271 s each on 16 vCPUs (AMD EPYC, Intel Xeon)."]}